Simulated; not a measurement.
{"formula": "CsDySiS4", "space_group": "P2_12_12_1", "property": "Raman spectrum", "method": {"name": "harmonic modes at Γ, from force constants by displacements in r²SCAN+rVV10, and Born charges and Raman tensors by perturbation theory in r²SCAN, with Placzek's formula for a powder's areas at 532 nm and 300 K, off resonance", "program": "Our DFT code, with our own scripts for the modes, their symmetries and their areas", "known_error": "In our tests on 40 insulators, half of 110 measured Raman lines were met within 1.4%, and nine in ten within 7%; the line of largest area was the one that is measured strongest in 8 of 10 crystals (whose spectra we took from memory), and no efficiency was set against a measured one."}, "notes": ["Strongest means of largest area. Widths aren't calculated, and a narrow line may stand taller.", "Only a few kinds of bond are examined in naming a mode's motion, so it may also stretch others.", "Our tests of these vibrations against measurement had no crystal with a partly filled 4f shell in the core.", "Stability away from Γ wasn't calculated.", "The remaining notes are on the crystal's structure and ground state.", "Dy is calculated as trivalent, with its 4f electrons held in the core, so their moment and levels are left out. Its PAW file is pslibrary's, regenerated with an added f projector that was set by agreement with VASP.", "The gap in r²SCAN+rVV10 is usually too narrow, but the 4f levels that are left out, above all Pr's and Tb's, can really lie inside a wide gap, and make the real one narrower still."], "values": {"lines_allowed_by_symmetry": 81, "strongest_line_cm-1": 407, "strongest_line_percent_of_area": 38, "strongest_line_efficiency_1e-9_per_cm_per_sr": 330, "total_efficiency_1e-9_per_cm_per_sr": 870, "lines": [{"frequency_cm-1": 20, "symmetry": "B1", "area_percent_of_strongest": null, "kinetic_energy_and_motion": "Dy 52%, S 38%"}, {"frequency_cm-1": 25, "symmetry": "A", "area_percent_of_strongest": null, "kinetic_energy_and_motion": "Dy 48%, S 32%"}, {"frequency_cm-1": 31, "symmetry": "A", "area_percent_of_strongest": null, "kinetic_energy_and_motion": "Cs 99%"}, {"frequency_cm-1": 37, "symmetry": "B3", "area_percent_of_strongest": null, "kinetic_energy_and_motion": "Cs 69%, Dy 18%"}, {"frequency_cm-1": 40, "symmetry": "B2", "area_percent_of_strongest": null, "kinetic_energy_and_motion": "Cs 99%"}, {"frequency_cm-1": 41, "symmetry": "B1", "area_percent_of_strongest": null, "kinetic_energy_and_motion": "Cs 98%"}, {"frequency_cm-1": 43, "symmetry": "B1", "area_percent_of_strongest": null, "kinetic_energy_and_motion": "Cs 91%"}, {"frequency_cm-1": 50, "symmetry": "B3", "area_percent_of_strongest": "<1", "kinetic_energy_and_motion": "Dy 51%, S 30%"}, {"frequency_cm-1": 54, "symmetry": "B2", "area_percent_of_strongest": "<1", "kinetic_energy_and_motion": "Cs 63%, Dy 25%"}, {"frequency_cm-1": 55, "symmetry": "B3", "area_percent_of_strongest": 1, "kinetic_energy_and_motion": "Cs 82%"}, {"frequency_cm-1": 58, "symmetry": "A", "area_percent_of_strongest": "<1", "kinetic_energy_and_motion": "Cs 80%"}, {"frequency_cm-1": 66, "symmetry": "A", "area_percent_of_strongest": 5, "kinetic_energy_and_motion": "Cs 93%"}, {"frequency_cm-1": 70, "symmetry": "B3", "area_percent_of_strongest": "<1", "kinetic_energy_and_motion": "Cs 94%"}, {"frequency_cm-1": 81, "symmetry": "B2", "area_percent_of_strongest": "<1", "kinetic_energy_and_motion": "Dy 45%, Cs 42%"}, {"frequency_cm-1": 82, "symmetry": "A", "area_percent_of_strongest": "<1", "kinetic_energy_and_motion": "Dy 83%"}, {"frequency_cm-1": 85, "symmetry": "B2", "area_percent_of_strongest": "<1", "kinetic_energy_and_motion": "Cs 51%, Dy 43%"}, {"frequency_cm-1": 86, "symmetry": "B1", "area_percent_of_strongest": "<1", "kinetic_energy_and_motion": "Cs 54%, Dy 35%"}, {"frequency_cm-1": 87, "symmetry": "B3", "area_percent_of_strongest": 1, "kinetic_energy_and_motion": "Dy 86%"}, {"frequency_cm-1": 87, "symmetry": "B1", "area_percent_of_strongest": 2, "kinetic_energy_and_motion": "Dy 75%, Cs 16%"}, {"frequency_cm-1": 89, "symmetry": "A", "area_percent_of_strongest": 1, "kinetic_energy_and_motion": "Dy 74%, S 19%"}, {"frequency_cm-1": 89, "symmetry": "B2", "area_percent_of_strongest": 2, "kinetic_energy_and_motion": "Dy 71%, S 18%"}, {"frequency_cm-1": 103, "symmetry": "B2", "area_percent_of_strongest": 1, "kinetic_energy_and_motion": "S 68%, Dy 23%; stretches Dy–S"}, {"frequency_cm-1": 104, "symmetry": "A", "area_percent_of_strongest": 6, "kinetic_energy_and_motion": "S 66%, Dy 23%; stretches Dy–S"}, {"frequency_cm-1": 128, "symmetry": "B3", "area_percent_of_strongest": "<1", "kinetic_energy_and_motion": "S 67%, Si 21%; shifts SiS₄ groups"}, {"frequency_cm-1": 128, "symmetry": "B1", "area_percent_of_strongest": "<1", "kinetic_energy_and_motion": "S 68%, Si 22%; shifts SiS₄ groups"}, {"frequency_cm-1": 136, "symmetry": "B2", "area_percent_of_strongest": 2, "kinetic_energy_and_motion": "S 80%"}, {"frequency_cm-1": 137, "symmetry": "A", "area_percent_of_strongest": 5, "kinetic_energy_and_motion": "S 81%"}, {"frequency_cm-1": 146, "symmetry": "A", "area_percent_of_strongest": 8, "kinetic_energy_and_motion": "S 76%, Dy 17%; stretches Dy–S"}, {"frequency_cm-1": 147, "symmetry": "B2", "area_percent_of_strongest": "<1", "kinetic_energy_and_motion": "S 76%, Dy 16%; stretches Dy–S"}, {"frequency_cm-1": 149, "symmetry": "B1", "area_percent_of_strongest": "<1", "kinetic_energy_and_motion": "S 45%, Dy 39%, Si 16%"}, {"frequency_cm-1": 151, "symmetry": "B3", "area_percent_of_strongest": 2, "kinetic_energy_and_motion": "S 58%, Dy 33%"}, {"frequency_cm-1": 152, "symmetry": "B3", "area_percent_of_strongest": 3, "kinetic_energy_and_motion": "S 93%; turns SiS₄ groups"}, {"frequency_cm-1": 153, "symmetry": "B1", "area_percent_of_strongest": 1, "kinetic_energy_and_motion": "S 92%; turns SiS₄ groups"}, {"frequency_cm-1": 155, "symmetry": "B1", "area_percent_of_strongest": "<1", "kinetic_energy_and_motion": "S 77%, Dy 16%; turns SiS₄ groups"}, {"frequency_cm-1": 158, "symmetry": "B2", "area_percent_of_strongest": 1, "kinetic_energy_and_motion": "S 73%, Si 21%"}, {"frequency_cm-1": 158, "symmetry": "A", "area_percent_of_strongest": 17, "kinetic_energy_and_motion": "S 72%, Si 22%"}, {"frequency_cm-1": 159, "symmetry": "B3", "area_percent_of_strongest": 2, "kinetic_energy_and_motion": "S 76%; turns SiS₄ groups"}, {"frequency_cm-1": 168, "symmetry": "B1", "area_percent_of_strongest": "<1", "kinetic_energy_and_motion": "S 62%, Dy 24%; stretches Dy–S"}, {"frequency_cm-1": 173, "symmetry": "B3", "area_percent_of_strongest": "<1", "kinetic_energy_and_motion": "S 49%, Dy 28%, Si 23%"}, {"frequency_cm-1": 178, "symmetry": "B2", "area_percent_of_strongest": "<1", "kinetic_energy_and_motion": "S 73%, Dy 15%; stretches Dy–S"}, {"frequency_cm-1": 178, "symmetry": "A", "area_percent_of_strongest": 2, "kinetic_energy_and_motion": "S 73%, Dy 15%; stretches Dy–S"}, {"frequency_cm-1": 188, "symmetry": "A", "area_percent_of_strongest": 5, "kinetic_energy_and_motion": "S 89%; turns SiS₄ groups"}, {"frequency_cm-1": 189, "symmetry": "B2", "area_percent_of_strongest": 1, "kinetic_energy_and_motion": "S 89%; stretches Dy–S"}, {"frequency_cm-1": 194, "symmetry": "B3", "area_percent_of_strongest": "<1", "kinetic_energy_and_motion": "S 99%; turns SiS₄ groups"}, {"frequency_cm-1": 195, "symmetry": "B1", "area_percent_of_strongest": "<1", "kinetic_energy_and_motion": "S 99%; turns SiS₄ groups"}, {"frequency_cm-1": 207, "symmetry": "A", "area_percent_of_strongest": 1, "kinetic_energy_and_motion": "S 93%; bends SiS₄ groups"}, {"frequency_cm-1": 208, "symmetry": "B2", "area_percent_of_strongest": 3, "kinetic_energy_and_motion": "S 93%; bends SiS₄ groups"}, {"frequency_cm-1": 226, "symmetry": "B1", "area_percent_of_strongest": 2, "kinetic_energy_and_motion": "S 97%; bends SiS₄ groups"}, {"frequency_cm-1": 226, "symmetry": "B3", "area_percent_of_strongest": 11, "kinetic_energy_and_motion": "S 96%; bends SiS₄ groups"}, {"frequency_cm-1": 229, "symmetry": "A", "area_percent_of_strongest": "<1", "kinetic_energy_and_motion": "S 90%; bends SiS₄ groups"}, {"frequency_cm-1": 229, "symmetry": "B2", "area_percent_of_strongest": 1, "kinetic_energy_and_motion": "S 90%; bends SiS₄ groups"}, {"frequency_cm-1": 241, "symmetry": "B3", "area_percent_of_strongest": "<1", "kinetic_energy_and_motion": "S 89%; bends SiS₄ groups"}, {"frequency_cm-1": 242, "symmetry": "B1", "area_percent_of_strongest": 1, "kinetic_energy_and_motion": "S 89%; bends SiS₄ groups"}, {"frequency_cm-1": 253, "symmetry": "A", "area_percent_of_strongest": 34, "kinetic_energy_and_motion": "S 94%; bends SiS₄ groups"}, {"frequency_cm-1": 253, "symmetry": "B2", "area_percent_of_strongest": "<1", "kinetic_energy_and_motion": "S 94%; bends SiS₄ groups"}, {"frequency_cm-1": 264, "symmetry": "B1", "area_percent_of_strongest": "<1", "kinetic_energy_and_motion": "S 90%; bends SiS₄ groups"}, {"frequency_cm-1": 268, "symmetry": "B3", "area_percent_of_strongest": "<1", "kinetic_energy_and_motion": "S 91%; bends SiS₄ groups"}, {"frequency_cm-1": 277, "symmetry": "A", "area_percent_of_strongest": 4, "kinetic_energy_and_motion": "S 90%; bends SiS₄ groups"}, {"frequency_cm-1": 277, "symmetry": "B2", "area_percent_of_strongest": 4, "kinetic_energy_and_motion": "S 91%; bends SiS₄ groups"}, {"frequency_cm-1": 280, "symmetry": "B1", "area_percent_of_strongest": "<1", "kinetic_energy_and_motion": "S 91%; bends SiS₄ groups"}, {"frequency_cm-1": 280, "symmetry": "B3", "area_percent_of_strongest": 1, "kinetic_energy_and_motion": "S 91%; bends SiS₄ groups"}, {"frequency_cm-1": 293, "symmetry": "A", "area_percent_of_strongest": 12, "kinetic_energy_and_motion": "S 90%; bends SiS₄ groups"}, {"frequency_cm-1": 295, "symmetry": "B2", "area_percent_of_strongest": "<1", "kinetic_energy_and_motion": "S 90%; bends SiS₄ groups"}, {"frequency_cm-1": 299, "symmetry": "B1", "area_percent_of_strongest": "<1", "kinetic_energy_and_motion": "S 89%; bends SiS₄ groups"}, {"frequency_cm-1": 301, "symmetry": "B3", "area_percent_of_strongest": "<1", "kinetic_energy_and_motion": "S 89%; bends SiS₄ groups"}, {"frequency_cm-1": 407, "symmetry": "A", "area_percent_of_strongest": 100, "kinetic_energy_and_motion": "S 100%; stretches Si–S symmetrically"}, {"frequency_cm-1": 408, "symmetry": "B2", "area_percent_of_strongest": "<1", "kinetic_energy_and_motion": "S 100%; stretches Si–S symmetrically"}, {"frequency_cm-1": 410, "symmetry": "B1", "area_percent_of_strongest": "<1", "kinetic_energy_and_motion": "S 100%; stretches Si–S symmetrically"}, {"frequency_cm-1": 410, "symmetry": "B3", "area_percent_of_strongest": "<1", "kinetic_energy_and_motion": "S 100%; stretches Si–S symmetrically"}, {"frequency_cm-1": 501, "symmetry": "A", "area_percent_of_strongest": "<1", "kinetic_energy_and_motion": "Si 61%, S 39%; stretches Si–S antisymmetrically"}, {"frequency_cm-1": 501, "symmetry": "B2", "area_percent_of_strongest": "<1", "kinetic_energy_and_motion": "Si 61%, S 39%; stretches Si–S antisymmetrically"}, {"frequency_cm-1": 504, "symmetry": "B1", "area_percent_of_strongest": "<1", "kinetic_energy_and_motion": "Si 61%, S 39%; stretches Si–S antisymmetrically"}, {"frequency_cm-1": 505, "symmetry": "B3", "area_percent_of_strongest": "<1", "kinetic_energy_and_motion": "Si 61%, S 39%; stretches Si–S antisymmetrically"}, {"frequency_cm-1": 538, "symmetry": "A", "area_percent_of_strongest": 1, "kinetic_energy_and_motion": "Si 63%, S 37%; stretches Si–S antisymmetrically"}, {"frequency_cm-1": 539, "symmetry": "B2", "area_percent_of_strongest": "<1", "kinetic_energy_and_motion": "Si 63%, S 37%; stretches Si–S antisymmetrically"}, {"frequency_cm-1": 545, "symmetry": "B1", "area_percent_of_strongest": "<1", "kinetic_energy_and_motion": "Si 62%, S 37%; stretches Si–S antisymmetrically"}, {"frequency_cm-1": 548, "symmetry": "B3", "area_percent_of_strongest": "<1", "kinetic_energy_and_motion": "Si 63%, S 36%; stretches Si–S antisymmetrically"}, {"frequency_cm-1": 564, "symmetry": "A", "area_percent_of_strongest": 6, "kinetic_energy_and_motion": "Si 66%, S 34%; stretches Si–S antisymmetrically"}, {"frequency_cm-1": 565, "symmetry": "B1", "area_percent_of_strongest": "<1", "kinetic_energy_and_motion": "Si 66%, S 34%; stretches Si–S antisymmetrically"}, {"frequency_cm-1": 568, "symmetry": "B2", "area_percent_of_strongest": "<1", "kinetic_energy_and_motion": "Si 66%, S 34%; stretches Si–S antisymmetrically"}, {"frequency_cm-1": 572, "symmetry": "B3", "area_percent_of_strongest": "<1", "kinetic_energy_and_motion": "Si 63%, S 36%; stretches Si–S antisymmetrically"}], "optical_modes_by_where_symmetry_allows_them": {"Raman": "21A", "Raman and infrared": "20B1 + 20B2 + 20B3"}, "mean_electronic_permittivity": 4.33}, "structure": {"cell": {"a": 6.3, "b": 6.656, "c": 17.561}, "sites": [["Cs", "4a", -0.0009, 0.0102, 0.0313], ["Dy", "4a", 0.2074, 0.5178, 0.7281], ["Si", "4a", 0.21, 0.0201, 0.3332], ["S", "4a", 0.0556, 0.5155, 0.0949], ["S", "4a", 0.0657, 0.7471, 0.8539], ["S", "4a", 0.1036, 0.2458, 0.8449], ["S", "4a", 0.109, 0.0742, 0.22]], "relaxed_in": "r²SCAN+rVV10", "starting_structure": "a measured one from the Crystallography Open Database"}, "ground_state": {"method": "r²SCAN+rVV10", "program": "our DFT code", "energy_above_hull_meV_per_atom": 0, "magnetic_order_without_4f_moments": "none"}, "notes_on_the_results": {"notes": ["Its lines under 50 cm⁻¹ aren't counted among the strongest, in the shares or in the efficiencies. They lie close to the laser's own line, and their areas go nearly as the inverse square of an unsure frequency. As calculated, and in percent of the strongest line above 50 cm⁻¹, those areas are under 1 at 20, under 1 at 25, 2 at 31, under 1 at 37, 2 at 40, under 1 at 41 and under 1 at 43 cm⁻¹.", "In the vibration at 407 cm⁻¹, with the largest move of an atom taken as 0.1 Å, the first-order changes of length include +0.09 to +0.11 Å for Si–S (2.10 to 2.13 Å long, and changing most at 2.13), −0.05 to +0.02 Å for Dy–S (2.76 to 2.95 Å long, and changing most at 2.81) and −0.10 to +0.03 Å for Cs–S (3.41 to 3.80 Å long, and changing most at 3.41).", "For the three strongest lines above 50 cm⁻¹, the sites with at least 15% of the kinetic energy are: S3 (27%), S4 (26%), S1 (24%) and S2 (23%) in the A line at 407 cm⁻¹; S4 (32%), S1 (26%), S2 (21%) and S3 (16%) in the A line at 253 cm⁻¹; S4 (24%), Si (22%), S2 (18%) and S3 (16%) in the A line at 158 cm⁻¹. An element's sites are numbered in the structure's order.", "Polar modes are given at their transverse frequencies, with only the Raman area that is scattered within about 15 cm⁻¹ of those. Their longitudinal and oblique waves scatter at other frequencies, up to 588 cm⁻¹, and are left out of the lines, the total and the shares.", "The remaining notes are on the crystal's structure and ground state.", "An estimate puts this formula's other structure higher. It rests on a stored DFT result in our DFT code's r²SCAN, shifted by a fit to the scale of our DFT code's r²SCAN+rVV10. Only the shift depends on a structure that a learned potential relaxed."]}, "run_times": {"this_property": ["Our DFT code, r²SCAN+rVV10 finite-difference Γ-point phonons with their ground state (28 atoms, 12 k-points): 43 min on 16 vCPUs (AMD EPYC).", "Our DFT code, r²SCAN DFPT permittivity and Born charges with their ground state (28 atoms, 12 k-points, 72-point k-mesh for the field's response in a reduced basis): 4.4 min on 16 vCPUs (AMD EPYC).", "Our DFT code, r²SCAN DFPT Raman tensors and χ⁽²⁾ with their ground state (28 atoms, 9 k-points, 72-point k-mesh for the field's response in a reduced basis): 37 min on 16 vCPUs (AMD EPYC).", "Together these used 23 vCPU-hours."]}}